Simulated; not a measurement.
{"material": "amorphous SiO₂/largely crystalline HfO₂ with an oxide layer of 50% Al and 50% Dy", "family": "dipole layers between amorphous silica and largely crystalline hafnia", "design": {"dopant": "Al", "codopant": "Dy", "share": 50}, "added_cations_1e14_per_cm2": {"Al": 3.63, "Dy": 3.63}, "method": "Learned potentials made this structure. NEP89 quenched the two films, and PET-MAD relaxed them, and then, with every mass set to 25 u, melted the middle of the stack at 5000 K, held it at 3200 K for 4.5 ps, cooled it to 1400 K in 9 ps and then to 100 K, and relaxed it. r²SCAN in our DFT code at 500 eV (PAW, Γ point, dipole correction) then relaxed it for up to 12 steps, towards 0.12 eV/Å. Atoms tagged 0 stayed where the potentials put them, and those tagged 2 moved as one body. The undoped stacks' and crystalline oxides' values were calculated beforehand in our DFT code, with the same PAW files. A threshold shift is the vacuum step of a blank, which is the same stack with a layer of HfO₂, less this stack's. The learned potential is poor for open 4f shells, so it melted Y in place of Dy, and only the DFT relaxation tells the two apart. There Dy is trivalent, with its 4f electrons held in the core, so their levels are left out of the gap.", "check_against_measurements": "This method missed its check: for six elements, differences between mean shifts were 0.32 V off, where 0.25 was allowed and predicting no change gives 0.44. That supports a large change's direction, and not its size. The other quantities are unchecked. Measured with Al alone, in other stacks: +40 mV for each 10¹⁴/cm² (Suarez-Segovia et al., IEEE Electron Device Letters), and +0.12 V for 0.56 nm of its oxide (Zheng et al., IEEE Transactions on Electron Devices, 2022). Measured with Dy alone, in other stacks: about −0.25 V from a 1 nm cap, of which an unknown share reached the interface (Van Elshocht et al., Journal of Vacuum Science and Technology B 27, 209, 2009).", "limits": "There is no silicon channel, gate metal or fixed charge, and the layer was put at the interface by hand. The potentials have no explicit long-range electrostatics. PET-MAD's energies favour large dipoles more than r²SCAN's do, so it probably exaggerates differences between layers. The slab's free faces can set its gap. The melt's height is fixed by an assumed volume for each oxide, which the added thickness mostly repeats.", "note": "This is one small glass. Its step scatters from glass to glass by 0.6 to 1.2 V, depending on the layer, so only the mean of many is a prediction. A state's shares are as our DFT code divides it among the atoms, and another division would give other shares.", "caution": "Some of these results are doubtful; see the notes after them.", "zero_of_the_shifts": "The blank only adds HfO₂ to HfO₂, which should shift nothing, yet its vacuum step lies 0.26 ± 0.05 V from that of the stack with no layer, for an unknown cause. So the zero of these shifts is unsure by about that much, and those from the blank were mostly more negative than the measured ones. This layer's mean shift is negative from the blank and positive from the stack with no layer, so the calculation doesn't show which way it moves a threshold.", "threshold_shift_of_all_cells_V": {"mean": -0.203, "standard_error": 0.077, "cells": 127, "mean_from_the_stack_with_no_layer": 0.067}, "r2SCAN": {"vacuum_step_hafnia_less_silica_eV": -1.102, "slab_gap_eV": 3.992, "highest_filled_state_shares": {"Si": 0.0, "O": 0.95, "Hf": 0.05, "Dy": 0.0, "Al": 0.0}, "lowest_empty_state_shares": {"Si": 0.0, "O": 0.44, "Hf": 0.55, "Dy": 0.0, "Al": 0.0}, "threshold_shift_V": -0.406, "largest_force_left_eV_per_angstrom": 0.085, "dopants": {"Al": {"effective_coordination_number": 4.18, "oxygen_bond_angstrom": 1.782, "share_of_its_oxygens_on_Si": 0.31, "share_of_its_oxygens_on_Hf": 0.54}, "Dy": {"effective_coordination_number": 5.09, "oxygen_bond_angstrom": 2.261, "share_of_its_oxygens_on_Si": 0.33, "share_of_its_oxygens_on_Hf": 0.61}}, "Si_O_Si_bridges": 43, "oxygens_on_one_Si": 10, "O_O_bonds": 0}, "structure_from_the_learned_potentials": {"cell_angstrom": [10.5, 10.5, 29.0], "elements": "Si O O O O O O Si O Si O O Si O Si Si O O O O O O O Si O Si Si Si O Si O O Si O Si O O O Si Si O O O O O O Si Si O O O O O O Si Si O O O O O Si Si O O O O Si O Si O Si O Hf Hf O Hf Hf Hf O O Hf Hf O O Hf Hf O Hf O O O O O O O Hf O Hf Hf O O O Hf O O O O O O Hf O O Hf O O O Hf O O O Hf O O O Hf O Hf O O O O O O O Hf Hf O Hf Hf O O O O O O O O Dy Dy O Dy O Al Al Al O Dy O O O O O Al", "tags": "00010101010100010110011010101001110000010110100111100011001011001011111012222121222122121121212221111221221122111111122222211221112121211221211111111111111111111111", "positions_angstrom": [[4.192, 7.309, 6.402], [10.113, 2.678, 7.078], [5.676, 0.878, 5.28], [3.725, 6.418, 13.069], [7.445, 2.252, 6.786], [3.436, 8.495, 11.564], [2.158, 2.069, 6.557], [4.889, 9.261, 11.509], [2.629, 6.923, 6.175], [1.707, 1.755, 12.643], [1.363, 6.406, 8.503], [1.983, 6.276, 11.016], [7.486, 5.762, 8.737], [6.693, 7.176, 8.623], [5.198, 10.013, 6.099], [8.603, 0.267, 9.935], [8.448, 8.192, 6.536], [7.626, 5.215, 10.228], [8.463, 8.498, 12.215], [10.499, 6.681, 6.135], [5.989, 3.708, 5.412], [3.79, 2.768, 10.434], [10.241, 7.574, 10.278], [3.377, 1.341, 7.352], [0.554, 8.404, 12.555], [1.363, 6.176, 6.875], [1.192, 9.331, 13.706], [5.959, 2.256, 6.162], [2.08, 9.346, 17.595], [1.162, 3.162, 7.238], [6.44, 9.789, 7.12], [8.662, 5.606, 12.562], [0.702, 6.286, 10.013], [9.87, 10.166, 10.782], [8.837, 1.728, 7.383], [5.156, 6.067, 6.043], [8.263, 9.516, 8.939], [6.666, 4.734, 7.782], [5.213, 7.354, 9.24], [0.171, 2.892, 15.028], [4.788, 8.552, 5.496], [5.842, 2.69, 11.984], [4.566, 6.387, 10.411], [4.737, 2.256, 7.262], [7.527, 0.743, 11.088], [1.644, 3.34, 8.794], [6.424, 5.077, 6.188], [7.373, 2.098, 11.988], [0.031, 9.358, 14.911], [4.648, 0.376, 11.525], [0.627, 2.564, 13.502], [8.926, 6.031, 8.053], [8.643, 1.626, 8.99], [3.774, 10.405, 6.768], [4.409, 1.969, 11.707], [8.853, 4.747, 11.237], [4.245, 7.67, 8.0], [7.83, 5.786, 5.688], [5.465, 8.771, 10.07], [1.404, 4.589, 6.552], [1.528, 3.518, 15.702], [9.869, 8.64, 11.446], [8.938, 6.659, 6.543], [8.978, 0.225, 6.771], [1.493, 0.228, 13.019], [2.813, 1.052, 8.85], [10.267, 4.985, 10.439], [2.368, 2.296, 9.799], [1.408, 1.946, 11.049], [3.392, 6.859, 11.54], [5.852, 8.764, 12.747], [8.029, 9.513, 7.328], [5.064, 0.316, 14.945], [9.65, 1.523, 23.293], [4.402, 9.357, 22.192], [0.903, 7.918, 23.716], [6.15, 1.522, 23.294], [9.54, 5.031, 19.171], [9.65, 6.773, 23.292], [6.733, 5.006, 14.996], [2.652, 8.24, 21.9], [7.899, 9.36, 22.195], [2.651, 6.77, 23.289], [4.406, 4.711, 20.006], [0.897, 5.477, 23.659], [0.901, 4.106, 22.191], [9.715, 8.208, 19.397], [7.896, 5.479, 23.666], [2.636, 10.208, 19.352], [5.429, 9.165, 17.474], [7.902, 2.672, 23.719], [9.901, 8.521, 17.42], [6.151, 2.992, 21.904], [1.752, 1.546, 19.116], [7.902, 7.921, 23.72], [4.4, 7.918, 23.718], [7.899, 4.109, 22.193], [1.489, 6.476, 15.394], [8.346, 1.453, 17.504], [3.806, 9.906, 16.19], [5.913, 7.461, 19.25], [2.651, 2.99, 21.898], [4.398, 2.669, 23.718], [6.182, 9.672, 19.292], [7.896, 0.23, 23.668], [9.639, 0.27, 21.708], [9.111, 5.424, 17.106], [6.937, 0.899, 18.684], [0.903, 2.668, 23.717], [2.646, 0.266, 21.707], [2.448, 5.521, 19.556], [8.032, 9.23, 20.044], [3.211, 7.038, 18.61], [10.458, 1.859, 19.858], [2.379, 4.509, 17.844], [2.185, 0.732, 15.924], [3.926, 0.624, 17.939], [0.901, 9.356, 22.191], [9.649, 8.244, 21.904], [6.146, 0.269, 21.708], [0.897, 0.227, 23.661], [4.4, 4.107, 22.191], [2.647, 5.515, 21.706], [9.927, 0.444, 18.394], [5.801, 5.401, 17.584], [6.151, 6.77, 23.292], [6.145, 5.518, 21.706], [6.304, 5.555, 19.639], [0.872, 9.352, 20.089], [2.524, 8.78, 14.404], [4.401, 0.227, 23.663], [9.425, 2.925, 18.595], [6.152, 8.243, 21.904], [4.349, 9.538, 20.118], [9.638, 5.519, 21.707], [0.523, 10.289, 16.689], [6.292, 1.796, 15.212], [9.65, 2.994, 21.904], [2.651, 1.52, 23.291], [4.804, 7.22, 17.541], [4.4, 5.476, 23.662], [8.388, 6.652, 19.425], [7.811, 4.267, 20.07], [0.752, 3.934, 20.092], [7.433, 2.994, 16.548], [3.82, 5.528, 15.709], [3.285, 2.168, 12.887], [4.304, 7.94, 15.711], [2.936, 2.383, 17.222], [6.976, 6.627, 13.258], [0.526, 6.482, 19.358], [9.84, 7.161, 15.761], [4.799, 2.98, 16.023], [5.322, 4.65, 16.032], [2.159, 5.073, 16.185], [8.202, 4.444, 15.926], [7.574, 0.417, 15.918], [7.56, 9.669, 13.871], [10.156, 1.632, 15.972], [7.933, 7.718, 14.804], [9.517, 3.998, 14.898], [7.463, 1.555, 13.531], [8.492, 3.173, 11.564], [3.135, 7.065, 14.656]]}, "structure_after_r2SCAN": {"cell_angstrom": [10.5, 10.5, 29.0], "elements": "Si O O O O O O Si O Si O O Si O Si Si O O O O O O O Si O Si Si Si O Si O O Si O Si O O O Si Si O O O O O O Si Si O O O O O O Si Si O O O O O Si Si O O O O Si O Si O Si O Hf Hf O Hf Hf Hf O O Hf Hf O O Hf Hf O Hf O O O O O O O Hf O Hf Hf O O O Hf O O O O O O Hf O O Hf O O O Hf O O O Hf O O O Hf O Hf O O O O O O O Hf Hf O Hf Hf O O O O O O O O Dy Dy O Dy O Al Al Al O Dy O O O O O Al", "tags": "00010101010100010110011010101001110000010110100111100011001011001011111012222121222122121121212221111221221122111111122222211221112121211221211111111111111111111111", "positions_angstrom": [[4.192, 7.309, 6.402], [10.113, 2.678, 7.078], [5.676, 0.878, 5.28], [3.814, 6.452, 13.0], [7.445, 2.252, 6.786], [3.457, 8.522, 11.493], [2.158, 2.069, 6.557], [4.91, 9.295, 11.453], [2.629, 6.923, 6.175], [1.837, 1.818, 12.584], [1.363, 6.406, 8.503], [2.008, 6.296, 11.01], [7.486, 5.762, 8.737], [6.693, 7.176, 8.623], [5.198, 10.013, 6.099], [8.637, 0.26, 9.923], [8.448, 8.192, 6.536], [7.657, 5.25, 10.236], [8.513, 8.543, 12.209], [10.499, 6.681, 6.135], [5.989, 3.708, 5.412], [3.876, 2.799, 10.35], [10.265, 7.58, 10.284], [3.377, 1.341, 7.352], [0.627, 8.445, 12.53], [1.363, 6.176, 6.875], [1.361, 9.405, 13.601], [5.959, 2.256, 6.162], [2.398, 9.478, 17.391], [1.162, 3.162, 7.238], [6.44, 9.789, 7.12], [8.813, 5.648, 12.501], [0.731, 6.302, 10.008], [9.928, 10.178, 10.741], [8.837, 1.728, 7.383], [5.156, 6.067, 6.043], [8.263, 9.516, 8.939], [6.666, 4.734, 7.782], [5.213, 7.354, 9.24], [0.357, 3.032, 14.937], [4.788, 8.552, 5.496], [5.946, 2.706, 11.905], [4.586, 6.378, 10.387], [4.737, 2.256, 7.262], [7.578, 0.733, 11.086], [1.644, 3.34, 8.794], [6.424, 5.077, 6.188], [7.479, 2.135, 11.916], [0.257, 9.493, 14.833], [4.693, 0.411, 11.446], [0.759, 2.617, 13.432], [8.926, 6.031, 8.053], [8.643, 1.626, 8.99], [3.774, 10.405, 6.768], [4.503, 2.01, 11.628], [8.93, 4.77, 11.185], [4.245, 7.67, 8.0], [7.83, 5.786, 5.688], [5.479, 8.789, 10.022], [1.404, 4.589, 6.552], [1.722, 3.676, 15.567], [9.922, 8.669, 11.438], [8.938, 6.659, 6.543], [8.978, 0.225, 6.771], [1.643, 0.272, 12.865], [2.813, 1.052, 8.85], [10.323, 4.981, 10.365], [2.428, 2.329, 9.771], [1.477, 2.026, 11.019], [3.427, 6.884, 11.498], [5.881, 8.794, 12.672], [8.029, 9.513, 7.328], [5.417, 0.392, 14.746], [10.017, 1.685, 23.08], [4.769, 9.518, 21.979], [1.27, 8.079, 23.504], [6.518, 1.683, 23.081], [9.894, 5.187, 18.985], [10.017, 6.934, 23.079], [6.938, 5.115, 14.824], [3.019, 8.402, 21.687], [8.267, 9.521, 21.982], [3.018, 6.931, 23.076], [4.763, 4.862, 19.807], [1.265, 5.638, 23.446], [1.268, 4.268, 21.978], [10.06, 8.353, 19.248], [8.263, 5.641, 23.452], [2.991, 10.353, 19.133], [5.734, 9.324, 17.265], [8.269, 2.833, 23.506], [10.187, 8.674, 17.28], [6.518, 3.154, 21.691], [2.072, 1.677, 18.895], [8.269, 8.082, 23.507], [4.767, 8.079, 23.505], [8.266, 4.271, 21.98], [1.695, 6.632, 15.302], [8.632, 1.632, 17.39], [4.064, 10.04, 15.978], [6.288, 7.608, 19.018], [3.018, 3.151, 21.685], [4.766, 2.83, 23.505], [6.525, 9.789, 19.093], [8.263, 0.392, 23.455], [10.006, 0.432, 21.495], [9.358, 5.595, 16.942], [7.23, 1.053, 18.56], [1.27, 2.83, 23.504], [3.013, 0.427, 21.494], [2.809, 5.691, 19.355], [8.382, 9.382, 19.848], [3.574, 7.205, 18.417], [10.804, 2.017, 19.68], [2.674, 4.644, 17.681], [2.44, 0.868, 15.721], [4.225, 0.77, 17.692], [1.268, 9.518, 21.978], [10.017, 8.406, 21.691], [6.513, 0.431, 21.495], [1.265, 0.389, 23.448], [4.768, 4.269, 21.978], [3.014, 5.677, 21.493], [10.203, 0.593, 18.277], [6.108, 5.536, 17.379], [6.518, 6.931, 23.08], [6.512, 5.68, 21.493], [6.657, 5.7, 19.425], [1.245, 9.497, 19.885], [2.726, 8.889, 14.266], [4.768, 0.388, 23.45], [9.772, 3.09, 18.43], [6.519, 8.404, 21.691], [4.702, 9.691, 19.908], [10.006, 5.681, 21.494], [0.794, 10.435, 16.57], [6.555, 1.951, 15.136], [10.018, 3.155, 21.691], [3.018, 1.682, 23.078], [5.154, 7.378, 17.325], [4.768, 5.637, 23.449], [8.743, 6.801, 19.26], [8.162, 4.416, 19.864], [1.114, 4.08, 19.897], [7.665, 3.164, 16.464], [4.043, 5.679, 15.585], [3.405, 2.243, 12.819], [4.583, 8.082, 15.506], [3.171, 2.518, 17.022], [7.162, 6.757, 13.134], [0.883, 6.634, 19.165], [10.036, 7.342, 15.619], [5.02, 3.115, 15.85], [5.535, 4.784, 15.865], [2.377, 5.221, 16.047], [8.402, 4.612, 15.799], [7.829, 0.572, 15.841], [7.498, 9.771, 13.876], [10.402, 1.774, 15.901], [8.047, 7.84, 14.758], [9.694, 4.11, 14.782], [7.661, 1.674, 13.463], [8.592, 3.193, 11.463], [3.336, 7.193, 14.558]]}, "notes_on_the_results": {"known_limit": "Where our DFT code holds a lanthanide's 4f shell in the core, it uses pslibrary's PAW files with an added f projector. That projector was set by agreement with VASP, so a repeat in VASP isn't wholly independent. "}, "run_times": ["melt and quench of 2 cells with the learned potential PET-MAD, 64 runs (164 atoms): 2,225 to 6,183 s each on 4 vCPUs (AMD EPYC, Intel Xeon).", "r²SCAN relaxation in our DFT code, 128 runs (164 atoms): 113 to 864 s each on 16 vCPUs (AMD EPYC, Intel Xeon).", "HSE06 single point in our DFT code, 4 runs (164 atoms): 510 to 821 s each on 16 vCPUs (AMD EPYC, Intel Xeon)."]}